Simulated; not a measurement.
{"formula": "WNi14Ga", "space_group": "P4/mmm", "property": "magnetic ground state among collinear orders", "method": {"name": "r²SCAN", "program": "dft", "known_error": "On metals of V to Ni other than oxides and halides in our tests, it told rightly whether a magnet has a net moment or is an antiferromagnet in 82 of 96, made strong magnets' net moments 14% too large on average, and gave moments to 13 of 22 that have no magnetic order. Its competing phases and elements may have used any of our builds. Put on one zero, their energies agreed within 0.13 meV per atom in nine of ten, but about one magnetic run in fifty ended in another state."}, "notes": ["The moments are spins alone, and a site's is that within a sphere whose radius is about 0.4 of its atom's shortest bond.", "A label such as Ni1 counts that element's sites, in the structure's order.", "The values with spin–orbit coupling rest on a further run, with no atom moved and the spins started along c. All the others leave it out.", "Moments that are too large can reverse the polarisation's sign, as they do in iron.", "In our tests r²SCAN made most magnetic metals' net moments too large, a few by over half. A weak moment can be several times too large, and even a large one may not be real."], "caution": "Some of these results are doubtful; see the notes after them.", "values": {"magnetic_order": "ferromagnetic", "kind_of_order_is_decided_in_this_method": false, "net_moment_μB_per_formula_unit": 6.02, "magnetisation_T": 0.4, "site_moments_μB": {"W": -0.09, "Ni1": 0.99, "Ni2": 0.76, "Ni3": 0.72, "Ni4": 0.11, "Ni5": 0.42}, "spin_polarisation_at_fermi_level_percent": -71, "with_spin_orbit": {"sizes_of_spin_moments_μB": {"Ni": {"from": 0.13, "to": 0.98}}, "net_spin_moment_μB_per_formula_unit": 6.03}, "without_it_on_the_same_k_points": {"sizes_of_spin_moments_μB": {"Ni": {"from": 0.12, "to": 0.99}}, "net_spin_moment_μB_per_formula_unit": 6.04}, "list_of_orders": [{"order": "parallel spins with another filling of the orbitals", "energy_meV_per_magnetic_atom": -5.8}, {"order": "parallel spins", "energy_meV_per_magnetic_atom": 0}, {"order": "spins opposed in none of the Ni1–Ni3 pairs at 2.50 Å, none of the Ni1–Ni2 pairs at 3.53 Å and all of the Ni5–Ni5 pairs at 3.57 Å", "energy_meV_per_magnetic_atom": 5.1}]}, "structure": {"cell": {"a": 4.997, "c": 7.008}, "sites": [["W", "1a", 0, 0, 0], ["Ni", "1b", 0, 0, 0.5], ["Ni", "1d", 0.5, 0.5, 0.5], ["Ni", "2e", 0, 0.5, 0.5], ["Ni", "2f", 0, 0.5, 0], ["Ni", "8r", 0.2502, 0.2502, 0.2546], ["Ga", "1c", 0.5, 0.5, 0]], "relaxed_in": "r²SCAN", "starting_structure": "a calculated one from the Alexandria database"}, "ground_state": {"method": "r²SCAN", "program": "dft", "energy_above_hull_meV_per_atom": 40}, "notes_on_the_results": {"notes": ["By their coarse meshes of k-points, the list's energies can be several meV off.", "The polarisation is averaged over about 0.1 eV, and is negative since it favours the minority spin.", "The magnetic order is undecided, since the lowest states are too close to rank with confidence. One of them has opposed spins and no net moment, and the values are for another.", "This is the lowest state found from 62 collinear starts. The list's distances and energies, per magnetic atom, are from rougher runs with fewer k-points, on the structure relaxed from parallel spins. With the two compared states relaxed and with the full k-points, the best other state lies 4.0 meV per magnetic atom higher. The list leaves out further states, from +103 up. The atoms that count as magnetic here are 2/7 of the Ni."]}}